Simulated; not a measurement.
{"formula": "LaGd2Mg3Pd2Au", "space_group": "Amm2", "property": "Mössbauer parameters", "of": {"nucleus": "155Gd"}, "method": {"name": "r²SCAN", "program": "dft", "known_error": "In our tests its isomer shifts missed 17 measured ones by 0.02 mm/s on average, of a range of 0.7."}, "notes": ["The parameters are for atoms at rest. Velocities are for the γ ray of 86.5 keV. The coupling is eQVzz, for the ground level's tabulated quadrupole moment Q of +1270 mb (Stone, IAEA, INDC(NDS)-0833, 2021).", "The isomer shift is against a source in SmPd₃, from the density at the nucleus by a straight line that is fitted to the measured shifts of 17 sites. Thirteen of those sites are in closely related silicides, and none is in an oxide. In our tests on three metals, Vzz was 0.4 to 1.6 times the measured one.", "Spin–orbit coupling is left out, which can move the gradients at and beside Gd and Au. In our tests it moved some heavy elements' by next to nothing, and Bi's in Bi₂Se₃ by over half.", "The gradients are those of the magnetic state, whose order, uneven filling of the orbitals or slight distortion can give a site a gradient or an asymmetry that the structure's symmetry forbids.", "The remaining notes are on the crystal's structure and ground state.", "r²SCAN can choose the wrong magnetic order in a metal."], "structure": {"cell": {"a": 4.106, "b": 13.125, "c": 7.677}, "sites": [["La", "2a", 0, 0, 0], ["Gd", "4d", 0, 0.2073, 0.3715], ["Mg", "2b", 0.5, 0, 0.3414], ["Mg", "4e", 0.5, 0.1244, 0.698], ["Pd", "4e", 0.5, 0.1684, 0.0802], ["Au", "2a", 0, 0, 0.5751]], "relaxed_in": "r²SCAN", "starting_structure": "a calculated one from the Open Quantum Materials Database"}, "values": {"sites": {"Gd": {"isomer_shift_mm_per_s": 0.23, "quadrupole_coupling_mm_per_s": -1.89, "Vzz_1e21_V_per_m2": -4.3, "asymmetry": 0.42, "Vzz_axis": "along a"}}}, "ground_state": {"method": "r²SCAN", "program": "dft", "energy_above_hull_meV_per_atom": 5, "magnetic_order": "antiferromagnetic"}, "notes_on_the_results": {"notes": ["No hyperfine field is given, since in our tests at Eu and Gd its contact part was 3 to 8 times the whole measured field."]}, "run_times": {"this_property": ["r²SCAN single point with electric field gradients, 2 runs (18 atoms, spin-polarised): 55 s (240 k-points) and 82 s (480 k-points) on 16 vCPUs (AMD EPYC)."]}}